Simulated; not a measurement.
{"formula": "Cd2ZnTe2Se", "space_group": "Cmc2_1", "property": "spontaneous polarisation and its reversal", "method": {"name": "r²SCAN+rVV10, with a search for a non-polar structure from which the Berry phase could be followed, at 0 K", "program": "The DFT code, with our own scripts for that search", "known_error": "In our tests on eight crystals a second program repeated the reference's energy within about 4 meV per atom, but those references all had sound paths to their crystals, and lay less than 200 meV per atom above them."}, "notes": ["The reference was relaxed with its symmetry held, and is given with its own axes, origin and order of sites.", "The search went on to far references, which take a large shear, or a shift of over 1.2 Å for some atom or 0.56 Å as a root mean square.", "Of three far references that were found, DFT was given only the one that a learned potential, PET-OMat, chose after relaxing each itself. No value here is the potential's.", "The values leave out spin–orbit coupling.", "The remaining notes are on the crystal's structure and ground state.", "The gap in r²SCAN+rVV10 is typically 20 to 30% too narrow, by our tests.", "With spin–orbit coupling a gap in r²SCAN+rVV10 is usually too narrow, so it needn't be nearer the real one than the gap without."], "caution": "Some of these results are doubtful; see the notes after them.", "structure": {"cell": {"a": 13.283, "b": 7.594, "c": 7.158}, "sites": [["Cd", "8b", 0.1564, 0.1779, 0], ["Zn", "4a", 0, 0.3558, 0.4768], ["Te", "8b", 0.1562, 0.1794, 0.6063], ["Se", "4a", 0, 0.3562, 0.1321]], "relaxed_in": "r²SCAN+rVV10", "starting_structure": "a calculated one from the Alexandria database"}, "values": {"spontaneous_polarisation_μC_per_cm2": null, "switching_barrier_upper_bound_meV_per_atom": null, "polar_well_depth_upper_bound_meV_per_atom": null, "ideal_switching_field_upper_bound_MV_per_cm": null, "reference_energy_above_the_crystal_meV_per_atom": 153, "reference_structure": {"space_group": "Cmcm", "cell": {"a": 13.984, "b": 7.932, "c": 6.436}, "sites": [["Cd", "8g", 0.1587, 0.1742, 0.25], ["Zn", "4c", 0, 0.6463, 0.25], ["Te", "8g", 0.1572, 0.819, 0.25], ["Se", "4c", 0, 0.3481, 0.25]]}}, "ground_state": {"method": "r²SCAN+rVV10", "program": "dft", "energy_above_hull_meV_per_atom": 30, "magnetic_order": "none"}, "notes_on_the_results": {"notes": ["No polarisation or barrier is given. The reference is a non-polar structure halfway to the reversed crystal, but it has no gap, or one under 0.15 eV, in r²SCAN+rVV10 (whose gaps are usually too narrow). Each atom is taken straight to a nearby place of its kind in the reversed copy, so routes on which a group turns far, and most on which layers slide, aren't tried.", "With no path to it, a reference this high says little of how firmly the crystal is polar, and no depth is given for the polar well.", "A far one, in space group I4/mmm, lies 217 meV per atom above the crystal. It gives no polarisation, since it has no gap, or one under 0.15 eV, in r²SCAN+rVV10 (whose gaps are usually too narrow)."]}, "run_times": {"this_property": ["r²SCAN+rVV10 relaxation, 5 runs (12 atoms): from 16 s (36 k-points, 8 steps) to 25 s (160 k-points, 6 steps) on 16 vCPUs (AMD EPYC), summing to 1.7 min.", "r²SCAN+rVV10 single point, 2 runs (12 atoms): 15 s (280 k-points) and 17 s (288 k-points) on 16 vCPUs (AMD EPYC).", "r²SCAN+rVV10 single point with band energies, 2 runs (12 atoms, 120 k-points): 16 s (bands at 127 k-points) and 37 s (bands at 382 k-points) on 16 vCPUs (AMD EPYC).", "r²SCAN+rVV10 single point with band energies (12 atoms, 120 k-points, bands at 4 k-points): 23 s on 4 vCPUs (AMD EPYC).", "The learned potential PET-OMat, screening of polarisation-switching paths (12 atoms, 3 paths): 23 s on 4 vCPUs (AMD EPYC).", "Together these used 52 vCPU-minutes."]}}